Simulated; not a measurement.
{"material": "HfO2 with Sr on 6.25% of the cation sites and compensating vacancies on 3.12% of the O sites, as a (001) film at 0% biaxial strain", "series": ["HfO2 with n Sr on cation sites and n anion vacancies, in a cell of 32 formula units, as a (001) film at 0% strain: the number n changes", "Fluorite oxides with 2 Sr on cation sites and 2 anion vacancies, in a cell of 32 formula units, as a (001) film at 0% strain: the host changes", "HfO2 with 2 X on cation sites and 2 anion vacancies, in a cell of 32 formula units, as a (001) film at 0% strain: the element X changes", "HfO2 with 2 Sr on cation sites and 2 anion vacancies, in a cell of 32 formula units, as a (001) film: the strain changes"], "method": "Plane-wave PAW DFT in our DFT code, with static nuclei, in a neutral periodic cell of 32 formula units, Hf30Sr2O62. Structures were searched with the learned potential PET-MAD, which also proposed the steps, and relaxed on r²SCAN+rVV10's forces at the k-point (¼, ¼, ¼). Values in r²SCAN, PBEsol and LDA are each relaxed again in that functional, on its own lattice, and HSE06's are single points on the r²SCAN+rVV10 structures. Energies, gaps and charges are taken on four k-points that include Γ, after a search for lower electronic states, which also tries spin in the main method, and in the others if the gap is narrow. A gap is between the last filled and the first empty level there, a defect's included. The smooth cutoff is centred at 570 eV, or 510 eV in HSE06. The film is a bulk cell with no surfaces, whose plane is held at this strain from the same composition's stress-free polar phase (positive is tensile). It can stretch and shear out of that plane. The polar phase's long axis is a, its polar and spacer layers alternate along b, and its polar axis is c. Space groups are those of the pure oxides. Each phase was tested for a plateau by relaxing its atoms further, towards 0.001 eV/Å, and then its cell if they moved, and any fall of over 0.5 meV per formula unit was kept. The cations are in one fixed quasi-random arrangement. Coordinations are Hoppe's effective ones, with their weighted bond lengths. PET-MAD tried each compensating vacancy or guest anion on each site in turn, separately in each stress-free phase. With several such vacancies that reaches only a few of their arrangements, so a phase's lowest one may lie several to tens of meV per formula unit under the one that is given. The search for the tetragonal phase leans against forms in which Hf and Zr lose their eighth bond, and of two searches for a sevenfold phase, one that keeps it whole is preferred to one that half collapses. Each rival phase is clamped to the same plane, in the lowest of the orientations that fit it best. The polar phase has the film's named orientation, and is listed again in its own lowest one, which is the fair match for its rivals. Lattices are in the first one's axes. The orientations that are tried follow the pure phase's shape and symmetry, so with dopants or vacancies an untried one can lie lower. The other methods keep the main one's orientations, which needn't be their lowest, as the functionals differ in how far they favour a denser one. A phase that wasn't found may last in an orientation that fits less well. Two cells' levels are lined up by the mean electrostatic potential at their O atoms. There is no vibrational, surface or interface energy.", "known_errors": ["The checks against measurements give mean differences, for r²SCAN+rVV10 unless another method is named. Our marks were set beforehand. A value's is in brackets, and changes between compositions or stresses have to be within 50% of their size, with 80% going the right way.", "The polar phase's lattice constants, against measured ones of HfO2 with Ce, Y or Zr and of ZrO2: 0.6% off on 16 values (mark 1%). This met our marks.", "The HSE06 gap, against a film of Hf0.5Zr0.5O2: 6% too high on 1 value (mark 10%). This met our marks.", "The tetragonal phase's energy over the monoclinic's at 0 K, against the heats of that change in hot HfO2 and ZrO2: 28% too high on 2 values (mark 30%); the change is 98% off. This missed our marks.", "Whether the dopants with which one lab found a high remanent polarisation (Y, La, Sr, Ba, Nd, Sm and Er) favour polar over monoclinic HfO2, at 6.25%, more than those with a low one (Al, Ga, In, Mg, Co and Ni): 42 of 42 pairs go the right way. This met our marks. The order within either group wasn't tested.", "Which way HfO2's phases move with more Y, Sr, Ba, Mg or Ce, against experiment: 5 of 6 go the right way. This met our marks. The wrong one is Mg's.", "Other dopants weren't checked, nor the effects of vacancies or strain.", "VASP's r²SCAN+rVV10 differs by 6% on 23 energies (of 36 meV per formula unit on average).", "In undoped crystals, on 33 energies (of 47 meV per formula unit on average), the differences from the RPA are 6% for r²SCAN+rVV10, 33% for r²SCAN, 13% for PBEsol, 35% for LDA and 50% for HSE06.", "A doped cell's stress-free phases are searched twice, the second time harder. So a lower form may remain.", "Another quasi-random arrangement of the dopants changed 84 energies between phases by 24% on average, and 28 meV per formula unit at most."], "doubts": ["Some of these results are doubtful; see the notes after them."], "energy_over_the_polar_phase_meV_per_formula_unit": {"monoclinic (P2₁/c)": {"r²SCAN+rVV10": 6.3, "r²SCAN": -9.1, "PBEsol": -11.5, "LDA": -0.1, "HSE06": -16.3, "methods_agree_on_the_sign": "no"}, "antipolar orthorhombic (Pbca)": {"r²SCAN+rVV10": -28.6, "r²SCAN": -26.7, "PBEsol": -26.5, "LDA": -27.8, "HSE06": -28.0, "methods_agree_on_the_sign": "yes"}, "tetragonal (P4₂/nmc)": {"r²SCAN+rVV10": 1.5, "r²SCAN": 2.0, "PBEsol": -1.2, "LDA": -5.3, "HSE06": -3.3, "methods_agree_on_the_sign": "too close to tell"}, "best-oriented polar": {"r²SCAN+rVV10": 0.0, "r²SCAN": 0.0, "PBEsol": 0.0, "LDA": 0.0, "HSE06": 0.0, "methods_agree_on_the_sign": "too close to tell"}}, "lowest_of_these": {"r²SCAN+rVV10": "antipolar", "r²SCAN": "antipolar", "PBEsol": "antipolar", "LDA": "antipolar", "HSE06": "antipolar"}, "changes": {"from": "HfO2 with Sr on 6.25% of the cation sites and compensating vacancies on 3.12% of the O sites, stress-free", "the monoclinic (P2₁/c) phase's energy over that of the polar phase in the film's named orientation, in meV per formula unit": {"r²SCAN+rVV10": 10.8, "r²SCAN": 13.8, "PBEsol": 11.0, "LDA": 8.8, "HSE06": 18.6, "methods_agree_on_the_sign": "yes"}, "the antipolar orthorhombic (Pbca) phase's energy over that of the polar phase in the film's named orientation, in meV per formula unit": {"r²SCAN+rVV10": -3.2, "r²SCAN": -2.9, "PBEsol": -3.6, "LDA": -3.5, "HSE06": -4.6, "methods_agree_on_the_sign": "yes"}, "the tetragonal (P4₂/nmc) phase's energy over that of the polar phase in the film's named orientation, in meV per formula unit": {"r²SCAN+rVV10": 15.4, "r²SCAN": 14.2, "PBEsol": 14.2, "LDA": 15.9, "HSE06": 15.0, "methods_agree_on_the_sign": "yes", "note": "In the other case the tetragonal cell has lost many of its eighth bonds."}, "the polar phase's gap, in eV": {"r²SCAN+rVV10": 0.0, "r²SCAN": -0.01, "PBEsol": 0.0, "LDA": 0.0, "HSE06": -0.01, "methods_agree_on_the_sign": "too close to tell"}, "the polar phase's last filled and first empty levels, in eV": {"HSE06": [0.0, 0.0]}}, "phases": {"polar orthorhombic (Pca2₁)": {"search": "PET-MAD relaxed 17 starts, of which 17 kept this phase, and r²SCAN+rVV10 refined 1.", "r²SCAN+rVV10": {"a_b_c_A": [5.258, 5.021, 5.094], "volume_per_cation_site_A3": 33.62, "by_element": {"Sr": {"coordination": 6.1, "bond_A": 2.446, "bader_charge_e": 1.59}, "Hf": {"coordination": 6.5, "bond_A": 2.124, "bader_charge_e": 2.72}, "O": {"coordination": 3.3, "bond_A": 2.127, "bader_charge_e": -1.37}}, "mean_anion_shifts_from_fluorite_A": {"tetragonal_along_a": 0.344, "polar_along_c": 0.278, "antipolar_along_c": 0.282}, "mean_stress_in_the_plane_GPa": 0.0, "rms_shift_from_the_pure_phase_A": 0.15}, "r²SCAN": {"a_b_c_A": [5.274, 5.036, 5.11]}, "PBEsol": {"a_b_c_A": [5.254, 5.023, 5.093]}, "LDA": {"a_b_c_A": [5.206, 4.981, 5.046]}, "gap_eV": {"r²SCAN+rVV10": 4.08, "r²SCAN": 4.14, "PBEsol": 3.6, "LDA": 3.55, "HSE06": 5.19}, "lowest_sites_found": [{"what": "anion vacancy", "bonded_sites": ["Hf", "Hf", "Sr"], "nearest_dopant_A": 2.0, "nearest_vacancy_A": 6.9}, {"what": "anion vacancy", "bonded_sites": ["Hf", "Hf", "Sr"], "nearest_dopant_A": 2.0, "nearest_vacancy_A": 6.9}]}, "monoclinic (P2₁/c)": {"search": "PET-MAD relaxed 20 starts, of which 20 kept this phase, and r²SCAN+rVV10 refined 4.", "r²SCAN+rVV10": {"a_b_c_A": [5.258, 5.021, 5.291], "angles_deg": [97.7, 90.0, 90.0], "volume_per_cation_site_A3": 34.61, "by_element": {"Sr": {"coordination": 5.8, "bond_A": 2.396, "bader_charge_e": 1.59}, "Hf": {"coordination": 6.5, "bond_A": 2.118, "bader_charge_e": 2.71}, "O": {"coordination": 3.3, "bond_A": 2.123, "bader_charge_e": -1.36}}, "mean_stress_in_the_plane_GPa": -0.9}, "r²SCAN": {"a_b_c_A": [5.274, 5.036, 5.321], "angles_deg": [97.9, 90.0, 90.0]}, "PBEsol": {"a_b_c_A": [5.254, 5.023, 5.301], "angles_deg": [98.1, 90.0, 90.0]}, "LDA": {"a_b_c_A": [5.206, 4.981, 5.242], "angles_deg": [98.2, 90.1, 90.0]}, "gap_eV": {"r²SCAN+rVV10": 3.89, "r²SCAN": 3.98, "PBEsol": 3.45, "LDA": 3.35, "HSE06": 5.02}, "last_filled_and_first_empty_levels'_shifts_from_the_polar_phase_eV": {"HSE06": [0.08, -0.09]}, "lowest_sites_found": [{"what": "anion vacancy", "bonded_sites": ["Hf", "Hf", "Sr"], "nearest_dopant_A": 2.0, "nearest_vacancy_A": 2.9}, {"what": "anion vacancy", "bonded_sites": ["Hf", "Hf", "Sr"], "nearest_dopant_A": 2.1, "nearest_vacancy_A": 2.9}]}, "antipolar orthorhombic (Pbca)": {"search": "PET-MAD relaxed 19 starts, of which 19 kept this phase, and r²SCAN+rVV10 refined 1.", "r²SCAN+rVV10": {"a_b_c_A": [5.258, 5.021, 5.114], "angles_deg": [90.0, 88.3, 90.0], "volume_per_cation_site_A3": 33.74, "by_element": {"Sr": {"coordination": 7.1, "bond_A": 2.514, "bader_charge_e": 1.6}, "Hf": {"coordination": 6.6, "bond_A": 2.127, "bader_charge_e": 2.72}, "O": {"coordination": 3.3, "bond_A": 2.129, "bader_charge_e": -1.37}}, "mean_stress_in_the_plane_GPa": 2.1}, "r²SCAN": {"a_b_c_A": [5.274, 5.036, 5.127], "angles_deg": [90.0, 88.4, 90.0]}, "PBEsol": {"a_b_c_A": [5.254, 5.023, 5.111], "angles_deg": [90.0, 88.3, 90.0]}, "LDA": {"a_b_c_A": [5.206, 4.981, 5.067], "angles_deg": [90.0, 88.3, 90.0]}, "gap_eV": {"r²SCAN+rVV10": 4.62, "r²SCAN": 4.64, "PBEsol": 4.06, "LDA": 4.03, "HSE06": 5.78}, "last_filled_and_first_empty_levels'_shifts_from_the_polar_phase_eV": {"HSE06": [-0.09, 0.5]}, "lowest_sites_found": [{"what": "anion vacancy", "bonded_sites": ["Hf", "Hf", "Hf"], "nearest_dopant_A": 3.7, "nearest_vacancy_A": 5.3}, {"what": "anion vacancy", "bonded_sites": ["Hf", "Hf", "Hf"], "nearest_dopant_A": 3.7, "nearest_vacancy_A": 5.3}]}, "tetragonal (P4₂/nmc)": {"search": "PET-MAD relaxed 18 starts, of which 17 kept this phase, and r²SCAN+rVV10 refined 2.", "r²SCAN+rVV10": {"a_b_c_A": [5.258, 5.021, 5.096], "angles_deg": [89.7, 88.6, 90.0], "volume_per_cation_site_A3": 33.63, "by_element": {"Sr": {"coordination": 7.3, "bond_A": 2.497, "bader_charge_e": 1.6}, "Hf": {"coordination": 6.5, "bond_A": 2.129, "bader_charge_e": 2.73}, "O": {"coordination": 3.3, "bond_A": 2.136, "bader_charge_e": -1.37}}, "mean_stress_in_the_plane_GPa": 0.3, "rms_shift_from_the_pure_phase_A": 0.4, "share_of_Hf_and_Zr_with_eight_bonds_of_those_that_vacancies_allow": 0.36}, "r²SCAN": {"a_b_c_A": [5.274, 5.036, 5.109], "angles_deg": [89.7, 88.6, 90.0]}, "PBEsol": {"a_b_c_A": [5.254, 5.023, 5.093], "angles_deg": [89.7, 88.5, 90.0]}, "LDA": {"a_b_c_A": [5.206, 4.981, 5.048], "angles_deg": [89.8, 88.5, 90.0]}, "gap_eV": {"r²SCAN+rVV10": 4.66, "r²SCAN": 4.71, "PBEsol": 4.12, "LDA": 4.08, "HSE06": 5.81}, "last_filled_and_first_empty_levels'_shifts_from_the_polar_phase_eV": {"HSE06": [0.04, 0.66]}, "lowest_sites_found": [{"what": "anion vacancy", "bonded_sites": ["Hf", "Hf", "Hf", "Sr"], "nearest_dopant_A": 2.1, "nearest_vacancy_A": 3.3}, {"what": "anion vacancy", "bonded_sites": ["Hf", "Hf", "Hf", "Sr"], "nearest_dopant_A": 2.1, "nearest_vacancy_A": 3.3}]}, "best-oriented polar": {"search": "PET-MAD relaxed 19 starts, of which 19 kept this phase, and r²SCAN+rVV10 refined 2.", "r²SCAN+rVV10": {"a_b_c_A": [5.258, 5.021, 5.094], "volume_per_cation_site_A3": 33.62, "by_element": {"Sr": {"coordination": 6.1, "bond_A": 2.446, "bader_charge_e": 1.59}, "Hf": {"coordination": 6.5, "bond_A": 2.124, "bader_charge_e": 2.72}, "O": {"coordination": 3.3, "bond_A": 2.127, "bader_charge_e": -1.37}}, "mean_stress_in_the_plane_GPa": 0.0}, "r²SCAN": {"a_b_c_A": [5.274, 5.036, 5.11]}, "PBEsol": {"a_b_c_A": [5.254, 5.023, 5.093]}, "LDA": {"a_b_c_A": [5.206, 4.981, 5.046]}, "gap_eV": {"r²SCAN+rVV10": 4.08, "r²SCAN": 4.14, "PBEsol": 3.6, "LDA": 3.55, "HSE06": 5.19}, "last_filled_and_first_empty_levels'_shifts_from_the_polar_phase_eV": {"HSE06": [0.0, 0.0]}}, "non-polar orthorhombic (Pbcn)": {"not_found": "It wasn't found without stress, so it wasn't tried as a film."}}, "r²SCAN+rVV10_structure_of_the_polar_phase": {"cell_A": [[10.515, 0.0, 0.0], [0.0, 10.043, 0.0], [-0.002, 0.005, 10.189]], "fractional_positions": {"Sr": "0.0005 0.9861 0.0013; 0.2500 0.4885 0.2468", "Hf": "0.0181 0.0115 0.4970; 0.9819 0.2452 0.2482; 0.9806 0.2449 0.7511; 0.0145 0.5176 0.0042; 0.0199 0.5077 0.4982; 0.9892 0.7399 0.2561; 0.9895 0.7320 0.7309; 0.2326 0.0169 0.2554; 0.2322 0.0060 0.7466; 0.2561 0.2323 0.9809; 0.2657 0.2391 0.5062; 0.2328 0.5094 0.7506; 0.2684 0.7457 0.9999; 0.2692 0.7432 0.4973; 0.5157 0.0139 0.0029; 0.5194 0.0089 0.5028; 0.5008 0.2355 0.2606; 0.4842 0.2428 0.7515; 0.5089 0.5097 0.9964; 0.5143 0.5145 0.4980; 0.4826 0.7467 0.2511; 0.4825 0.7438 0.7494; 0.7424 0.0113 0.2465; 0.7351 0.0127 0.7480; 0.7653 0.2468 0.0004; 0.7699 0.2435 0.5011; 0.7334 0.5117 0.2554; 0.7310 0.5107 0.7518; 0.7474 0.7367 0.0109; 0.7659 0.7448 0.5025", "O": "0.1447 0.1619 0.1317; 0.1187 0.1546 0.3767; 0.1305 0.1445 0.6234; 0.1216 0.1551 0.8651; 0.0487 0.4134 0.1742; 0.1790 0.4067 0.4587; 0.0623 0.4177 0.6907; 0.1875 0.4183 0.9455; 0.1186 0.6720 0.1137; 0.1180 0.6493 0.3790; 0.1347 0.6463 0.6216; 0.1132 0.6473 0.8680; 0.0687 0.9191 0.2231; 0.1922 0.9217 0.4462; 0.0619 0.9117 0.6874; 0.1945 0.9055 0.9178; 0.3866 0.1379 0.1239; 0.3735 0.1100 0.3743; 0.3865 0.1075 0.6248; 0.3683 0.1005 0.8724; 0.4230 0.3494 0.4173; 0.3149 0.3370 0.6881; 0.4270 0.3420 0.9294; 0.3916 0.6240 0.1162; 0.3792 0.6188 0.3805; 0.3810 0.6038 0.6261; 0.3641 0.6094 0.8724; 0.3236 0.8585 0.1729; 0.4342 0.8498 0.4264; 0.3203 0.8405 0.6769; 0.4448 0.8439 0.9273; 0.6354 0.1446 0.1271; 0.6250 0.1425 0.3781; 0.6339 0.1495 0.6264; 0.6122 0.1452 0.8783; 0.5386 0.4106 0.1775; 0.6744 0.4064 0.4264; 0.5661 0.4134 0.6816; 0.6805 0.4166 0.9305; 0.6293 0.6395 0.1306; 0.6195 0.6496 0.3772; 0.6328 0.6461 0.6269; 0.6128 0.6463 0.8766; 0.5772 0.9086 0.1743; 0.6871 0.9105 0.4266; 0.5701 0.9104 0.6777; 0.7013 0.9144 0.9305; 0.8758 0.1216 0.1301; 0.8703 0.1046 0.3767; 0.8838 0.1079 0.6228; 0.8563 0.1228 0.8667; 0.8028 0.3448 0.1823; 0.9286 0.3445 0.4270; 0.8140 0.3457 0.6757; 0.9257 0.3566 0.9240; 0.8736 0.6067 0.1253; 0.8651 0.6081 0.3746; 0.8810 0.6014 0.6239; 0.8685 0.6466 0.8785; 0.8322 0.8506 0.1615; 0.9350 0.8367 0.4423; 0.8199 0.8423 0.6849"}}, "notes_on_the_results": {"doubts": ["The cell that is listed as tetragonal is so only on average. It has distorted with the cell's own period, and only 36% of the Hf and Zr that could have eight bonds keep them. An undistorted tetragonal phase would lie higher."]}, "run_times": ["one phase's search with PET-MAD, and its r²SCAN+rVV10 relaxations in our DFT code, 5 runs (94 atoms): 1,306 to 2,548 s each on 4 vCPUs (AMD EPYC).", "one phase's search with PET-MAD, and its r²SCAN+rVV10 relaxations in our DFT code, 5 runs (94 atoms): 1,791 to 3,249 s each on 8 vCPUs (AMD EPYC).", "tighter r²SCAN+rVV10 relaxations of the phases in our DFT code, 6 runs (94 atoms): 62 to 99 s each on 8 vCPUs (AMD EPYC 9755, Intel Xeon).", "one phase's r²SCAN+rVV10 relaxations in our DFT code as a clamped film, with starts and steps from PET-MAD, 5 runs (94 atoms): 150 to 436 s each on 8 vCPUs (AMD EPYC, AMD EPYC 9755).", "r²SCAN+rVV10 single points in our DFT code, with a search for lower electronic states and Bader charges (94 atoms): 2,381 s on 8 vCPUs (AMD EPYC 9755).", "the phases, bands and saddle relaxed again in r²SCAN, in our DFT code, with steps from PET-MAD (94 atoms): 2,498 s on 8 vCPUs (AMD EPYC 9755).", "tighter r²SCAN relaxations of the phases in our DFT code (94 atoms): 501 s on 8 vCPUs (AMD EPYC 9755).", "r²SCAN single points in our DFT code, with a search for lower electronic states (94 atoms): 1,248 s on 8 vCPUs (AMD EPYC 9755).", "the phases, bands and saddle relaxed again in PBEsol, in our DFT code, with steps from PET-MAD (94 atoms): 1,511 s on 8 vCPUs (AMD EPYC 9755).", "tighter PBEsol relaxations of the phases in our DFT code (94 atoms): 268 s on 8 vCPUs (AMD EPYC 9755).", "PBEsol single points in our DFT code, with a search for lower electronic states (94 atoms): 271 s on 8 vCPUs (AMD EPYC 9755).", "the phases, bands and saddle relaxed again in LDA, in our DFT code, with steps from PET-MAD (94 atoms): 1,768 s on 8 vCPUs (AMD EPYC 9755).", "tighter LDA relaxations of the phases in our DFT code (94 atoms): 209 s on 8 vCPUs (AMD EPYC 9755).", "LDA single points in our DFT code, with a search for lower electronic states (94 atoms): 253 s on 8 vCPUs (AMD EPYC 9755).", "HSE06 single points in our DFT code, with a search for lower electronic states, 2 runs (94 atoms): 14 to 94 s each on one H100."]}